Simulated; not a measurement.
{"formula": "Ag3PuBr8", "space_group": "R-3m", "property": "relaxed structure and formation energy", "method": {"name": "r²SCAN+rVV10", "program": "dft", "known_error": "On compounds of Pa to Cm in our tests, with or without rVV10, it missed over 50 measured formation enthalpies by 0.07 to 0.08 eV per atom and 147 volumes by 2.2% on average."}, "notes": ["A learned potential took the relaxation's first steps, and DFT finished it. No distortion of lower symmetry was looked for, except any that an order of spins or orbitals brings, so the crystal may be unstable against one.", "The values with spin–orbit coupling rest on a further run, with no atom moved and the spins started along c. All the others leave it out. With Pa to Cm we haven't tested the coupling's effect on the formation energy against measurement, and it can differ much between functionals and between programs.", "The hull is built from a list of measured and predicted phases of these elements, in the same method. Most of those were relaxed by a learned potential and then loosely by DFT, which in a few left the potential's cell as it was.", "In our tests the cohesive energies of 22 transition metals missed by 0.4 eV per atom on average, and a compound carries its elements' errors in proportion.", "In our tests the cohesive energies of Th to Cm missed by up to 1 eV per atom.", "The density takes Pu's mass number as 244.", "The states at the Fermi level are averaged over about 0.1 eV.", "A label such as Br1 counts that element's sites, in the structure's order.", "The formation energy is relative to fcc Ag, distorted δ-Pu (not its usual form, antiferromagnetic in r²SCAN+rVV10, unlike the real metal) and solid Br₂.", "Our list of phases has no other structure of this formula, so none was compared.", "A partly filled 5f shell has several states in r²SCAN, and a calculation can end in one that is up to 0.1 eV per atom above the lowest, with another gap and another ranking of the magnetic orders.", "The moments on plutonium are the spins alone, without the orbital moment, which opposes the spin and is usually as large or larger. The real moments on plutonium, and their order, may be quite different, or they may vanish. With five 5f electrons plutonium's real moment is about 1 μB at most, and with six it is zero, so a larger spin here doesn't mean a larger real moment.", "Plutonium has no stable isotope, so this crystal is radioactive.", "r²SCAN puts the filled 5f levels of plutonium too high and the empty ones too low, which can close a gap, and then makes its magnetic order unreliable.", "Without a U, r²SCAN+rVV10 can turn an insulating oxide or halide with moments into a metal.", "r²SCAN+rVV10 can give a metal moments that are too large, or that the real one lacks, and can choose the wrong order."], "caution": "Some of these results are doubtful; see the notes after them.", "values": {"formation_energy_eV_per_atom": -0.872, "energy_above_hull_meV_per_atom": 20, "cohesive_energy_eV_per_atom": 2.96, "band_gap_eV": 0.0, "states_at_fermi_level_per_eV_per_atom": 0.62, "unenhanced_sommerfeld_coefficient_mJ_per_K2_per_mol_of_atoms": 1.47, "density_g_per_cm3": 5.79, "volume_Å3_per_atom": 28.83, "magnetic_order": "ferromagnetic", "kind_of_order_is_decided_in_this_method": true, "net_moment_μB_per_formula_unit": 3.0, "formation_energy_with_spin_orbit_eV_per_atom": -0.877, "band_gap_with_spin_orbit_eV": 0.0, "states_at_fermi_level_with_spin_orbit_per_eV_per_atom": 0.65, "dimensions_of_bonding": 2, "is_polar": false, "nearest_neighbours_Å": {"Ag–Br": 2.69, "Pu–Br": 2.78}, "neighbours": {"Ag": "6 Br (2 at 2.69 and 4 at 2.89 Å) [AgBr₆ octahedron]", "Pu": "6 Br at 2.78 Å [PuBr₆ octahedron]", "Br1": "3 Ag at 2.69 Å", "Br2": "1 Pu at 2.78 Å and 2 Ag at 2.89 Å"}, "lowest_mixture_of_other_formulas": [{"formula": "Ag3Br4", "space_group": "C2/m", "share_of_atoms": 0.583, "formation_energy_eV_per_atom": -0.397, "structure_is_by_analogy": true}, {"formula": "PuBr4", "space_group": "C2/c", "share_of_atoms": 0.417, "formation_energy_eV_per_atom": -1.583, "structure_is_by_analogy": true}], "energy_above_that_mixture_meV_per_atom": 20}, "structure": {"cell": {"a": 8.005, "c": 18.7}, "sites": [["Ag", "9d", 0.5, 0, 0.5], ["Pu", "3b", 0, 0, 0.5], ["Br", "6c", 0, 0, 0.2399], ["Br", "18h", 0.1603, 0.8397, 0.589]], "relaxed_in": "r²SCAN+rVV10", "before_relaxation": {"source": "a calculated one from the Alexandria database", "space_group": "R-3m", "cell": {"a": 8.281, "c": 20.087}, "sites": [["Ag", "9d", 0.5, 0, 0.5], ["Pu", "3b", 0, 0, 0.5], ["Br", "6c", 0, 0, 0.2292], ["Br", "18h", 0.1546, 0.8454, 0.5822]]}}, "notes_on_the_results": {"notes": ["Through its 6 Br, Ag shares edges with 4 Ag and 2 Pu. Through its 6 Br, Pu shares edges with 6 Ag.", "The strongest bonds, judged by their lengths, form layers, and the shortest contact between those is Br–Br at 3.77 Å.", "A distortion to a lower symmetry strains the crystal by up to 1.0% and shifts atoms by up to 0.02 Å, which is averaged out in the structure that is given."]}, "run_times": {"relaxation_and_ground_state": ["The learned potential PET-OMat, first guess at the structure, which DFT may not use (12 atoms): 12 s on 4 vCPUs (Intel Xeon).", "r²SCAN+rVV10 single point, 6 runs (12 atoms, spin-polarised): from 47 s to 1.9 min (both of those: 4×4×4 k-mesh, light settings) on 4 vCPUs (Intel Xeon), summing to 7.9 min.", "r²SCAN+rVV10 single point, 26 runs (spin-polarised, light settings): from 19 s (12 atoms, 60 k-points) to 1.7 min (24 atoms, 32 k-points) on 16 vCPUs, summing to 17 min.", "r²SCAN+rVV10 relaxation, 8 runs (spin-polarised): from 46 s (12 atoms, 5×5×5 k-mesh, 2 steps) to 6.9 min (12 atoms, 5×5×5 k-mesh, 13 steps) on 16 vCPUs, summing to 25 min.", "r²SCAN+rVV10 relaxation (24 atoms, 64 k-points, spin-polarised, 17 steps): 32 min on 32 vCPUs (AMD EPYC).", "r²SCAN+rVV10 relaxation, with its SCF unconverged (24 atoms, 64 k-points, spin-polarised): 3.5 min on 16 vCPUs (AMD EPYC).", "r²SCAN+rVV10 single point with band energies, 2 runs (12 atoms, 294 k-points, spin-polarised): 1.9 min (bands at 220 k-points) and 2.1 min (bands at 64 k-points) on 16 vCPUs (AMD EPYC).", "r²SCAN+rVV10 single point with density of states (12 atoms, 60 k-points, 480-point k-mesh for the density of states, spin-polarised): 42 s on 16 vCPUs (AMD EPYC).", "r²SCAN+rVV10+SOC single point with density of states (12 atoms, 60 k-points, 480-point k-mesh for the density of states): 18 min on 16 vCPUs (AMD EPYC).", "Together these used 36 vCPU-hours."]}}